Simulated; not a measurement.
{"formula": "Mn5Sn", "space_group": "Cmmm", "property": "Mössbauer parameters", "of": {"nucleus": "119Sn"}, "method": {"name": "r²SCAN", "program": "dft", "known_error": "In our tests its isomer shifts missed 27 measured ones by 0.12 mm/s on average, and its splittings were typically a quarter off, and too large for tin(II)."}, "notes": ["The parameters are for atoms at rest. Velocities are for the γ ray of 23.87 keV. The splitting has the sign of eQVzz, for the excited level's tabulated quadrupole moment Q of −132 mb (Stone, IAEA, INDC(NDS)-0833, 2021).", "The hyperfine field rests on the calculated magnetic order, leaves out its orbital and dipolar parts, and isn't given as a value. At Sb in Pd₂MnSb it was 15% too large (Phys. Rev. C 13, OSTI 7362589).", "The isomer shift is against CaSnO₃ or SnO₂, from the density at the nucleus by a straight line that is fitted to the measured shifts of 27 sites. How well it ranks similar crystals hasn't been tested.", "Spin–orbit coupling is left out, which can move the gradients at and beside Sn. In our tests it moved some heavy elements' by next to nothing, and Bi's in Bi₂Se₃ by over half.", "The gradients are those of the magnetic state, whose order, uneven filling of the orbitals or slight distortion can give a site a gradient or an asymmetry that the structure's symmetry forbids.", "The remaining notes are on the crystal's structure and ground state.", "r²SCAN can give a metal moments that are too large, or that the real one lacks, and can choose the wrong order.", "r²SCAN's large moments on Mn made several metals' volumes over 5% too large in our tests."], "values": {"sites": {"Sn": {"isomer_shift_mm_per_s": 1.57, "quadrupole_splitting_mm_per_s": -0.17, "Vzz_1e21_V_per_m2": 1.95, "asymmetry": 0.47, "Vzz_axis": "along b", "contact_hyperfine_field_T": null}}}, "structure": {"cell": {"a": 4.06, "b": 11.736, "c": 4.064}, "sites": [["Mn", "2a", 0, 0, 0], ["Mn", "4i", 0, 0.3273, 0], ["Mn", "4j", 0, 0.1759, 0.5], ["Sn", "2c", 0.5, 0, 0.5]], "relaxed_in": "r²SCAN", "starting_structure": "a calculated one from the Alexandria database"}, "ground_state": {"method": "r²SCAN", "program": "dft", "energy_above_hull_meV_per_atom": 0, "magnetic_order": "antiferromagnetic"}, "notes_on_the_results": {"notes": ["At Sn, a coarser mesh of k-points changes the quadrupole splitting by 0.01 mm/s.", "At Sn the calculation gives a contact hyperfine field of size 9.8 T.", "By Löwdin's projections, Sn's valence shell holds 1.57 s and 3.76 p electrons, of which the p orbital along the axis of Vzz holds 1.24 electrons, and the two across it 1.26 each on average. These counts move charge from anions to cations, so they compare only between sites with like neighbours, and to about 0.03 electron. In our tests an imbalance of under 0.2 electron followed the gradient poorly. In a few test crystals an s electron was worth about +3.6 mm/s of shift, and a p electron −0.4."]}, "run_times": {"this_property": ["r²SCAN single point with electric field gradients, 2 runs (12 atoms, spin-polarised): 30 s (432 k-points) and 44 s (968 k-points) on 16 vCPUs (AMD EPYC).", "r²SCAN single point (12 atoms, 432 k-points, spin-polarised): 32 s on 16 vCPUs (AMD EPYC).", "Together these used 28 vCPU-minutes."]}}